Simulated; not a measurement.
{"formula": "Na2NiCoF6", "space_group": "P2_1/c", "property": "electric field gradients and quadrupole couplings", "method": {"name": "r²SCAN+U (U = 2.4 eV on Ni and 2.3 eV on Co)", "program": "our DFT code", "known_error": "In our tests on 74 crystals, none a known magnet or with a U, 83 quadrupole couplings lay typically 10% from the measured ones, but small ones can be far off, and in four salts with nearly degenerate d orbitals Fe's Mössbauer splittings were mostly 1.6 to 3 times too large."}, "notes": ["The gradients are for atoms at rest. Vzz is the tensor's principal value of largest size. A coupling is the size of eQVzz/h, for the isotope's tabulated quadrupole moment Q (Stone, IAEA, INDC(NDS)-0833, 2021). A site's number counts its element's sites in the structure's order.", "The gradient at Ni is less sure than the known error says. In our repeats of gradients over 0.3 × 10²¹ V/m² that passed our other checks, our DFT code's and VASP's sizes differed by over a quarter at 17 of 48 sites of Ni and 12 of 44 of Ir, against 4% of all others.", "The gradients are those of the magnetic state, whose order, uneven filling of the orbitals or slight distortion can give a site a gradient or an asymmetry that the structure's symmetry forbids. Where it makes a site's atoms differ, the largest is given. An NQR line leaves out the hyperfine field of that order, which would split it.", "The remaining notes are on the crystal's structure and ground state.", "In our tests on five chlorides and bromides, the gap in r²SCAN with a U was up to 1.5 eV too narrow. We have tested no fluoride, whose gap may be several eV too narrow.", "r²SCAN+U can choose the wrong magnetic order, or give one to a crystal that really has none."], "caution": "The crystal's structure or ground state is in some doubt; see the notes after the results.", "structure": {"cell": {"a": 5.364, "b": 5.567, "c": 9.412, "beta": 125.06}, "sites": [["Na", "4e", 0.2653, 0.0608, 0.7472], ["Ni", "2a", 0, 0, 0], ["Co", "2d", 0.5, 0, 0.5], ["F", "4e", 0.1381, 0.0378, 0.2477], ["F", "4e", 0.2478, 0.7002, 0.0559], ["F", "4e", 0.3606, 0.1977, 0.0584]], "relaxed_in": "r²SCAN+U (U = 2.4 eV on Ni and 2.3 eV on Co)", "starting_structure": "a calculated one from the Alexandria database"}, "values": {"sites": {"Na": {"Vzz_1e21_V_per_m2": -0.64, "asymmetry": 0.51, "Vzz_axis": "at 65° to its shortest bond (to F)", "isotope": "23Na", "quadrupole_coupling_size_MHz": 1.62, "highest_NQR_line_MHz": 0.842}, "Ni": {"Vzz_1e21_V_per_m2": 0.157, "asymmetry": 0.62, "isotope": "61Ni", "quadrupole_coupling_size_MHz": 0.614, "highest_NQR_line_MHz": 0.326}, "Co": {"Vzz_1e21_V_per_m2": 9.57, "asymmetry": 0.29, "isotope": "59Co", "quadrupole_coupling_size_MHz": 97.2, "highest_NQR_line_MHz": 20.6}, "F1": {"Vzz_1e21_V_per_m2": 8.23, "asymmetry": 0.1}, "F2": {"Vzz_1e21_V_per_m2": 8.41, "asymmetry": 0.06}, "F3": {"Vzz_1e21_V_per_m2": 8.37, "asymmetry": 0.03}}}, "ground_state": {"method": "r²SCAN+U", "program": "our DFT code", "energy_above_hull_meV_per_atom": 3, "magnetic_order": "ferrimagnetic"}, "notes_on_the_results": {"notes": ["The remaining notes are on the crystal's structure and ground state.", "The electrons with a U may settle in several states, and this is the lowest that a search found in this cell."]}, "run_times": {"this_property": ["Our DFT code, r²SCAN+U single point with electric field gradients (20 atoms, 180 k-points, spin-polarised): 56 s on 16 vCPUs (Intel Xeon)."]}}